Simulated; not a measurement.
{"formula": "K4MnBr6", "space_group": "R-3c", "property": "altermagnetism and spin splitting", "method": {"name": "r²SCAN+U+rVV10 (U = 1.7 eV on Mn)", "program": "dft", "known_error": "Its classing of a given order agreed with a second analysis for all 137 antiferromagnets in our tests, and r²SCAN overstated the largest splitting by 40% in the one metal that we set against photoemission (Yang et al., arXiv:2405.12575)."}, "notes": ["These values belong to the calculated collinear order, which may well not be the real one, and another order would have others.", "A mean splitting is over a k-mesh with points where symmetry allows no splitting, which in our tests made it typically 5% too low, and can hide most of a small one.", "The remaining notes are on the crystal's structure and ground state.", "In our tests on five chlorides and bromides, the gap in r²SCAN with a U was up to 1.5 eV too narrow.", "r²SCAN+U+rVV10 can choose the wrong magnetic order, or give one to a crystal that really has none."], "caution": "Some of these results are doubtful; see the notes after them.", "values": {"is_altermagnet": true, "largest_spin_moment_within_a_sphere_μB": 4.58, "wave_type": "g", "mean_splitting_in_the_top_1_eV_of_filled_states_eV": 0.006, "mean_splitting_in_the_bottom_1_eV_of_empty_states_eV": 0.004, "largest_splitting_in_those_filled_states_eV": 0.035, "is_clearly_below_other_sorts_of_order": false, "best_other_order_less_best_altermagnet_meV_per_magnetic_atom": -0.1}, "structure": {"cell": {"a": 12.509, "c": 15.452}, "sites": [["K", "6a", 0, 0, 0.25], ["K", "18e", 0.3793, 0, 0.25], ["Mn", "6b", 0, 0, 0], ["Br", "36f", 0.0327, 0.1916, 0.3985]], "relaxed_in": "r²SCAN+U+rVV10 (U = 1.7 eV on Mn)", "starting_structure": "a calculated one from the Materials Project"}, "ground_state": {"method": "r²SCAN+U+rVV10", "program": "dft", "energy_above_hull_meV_per_atom": 0, "magnetic_order": "antiferromagnetic", "kind_of_order_is_decided_in_this_method": false}, "notes_on_the_results": {"notes": ["In the calculated order, spins are opposed in all of the Mn–Mn pairs at 7.67 Å and in all at 7.73 Å. The real crystal's pattern can be another.", "It is an altermagnet, of g-wave type. No translation or inversion takes one spin's atoms to the other's, but a twofold rotation does. So the two spins' bands are split, with a sign that changes across four surfaces through Γ. Of the orders that were searched, the best that isn't an altermagnet lies within 0.5 meV per Mn of it, which is too close to rank. That compares the best order of each sort on the structure and k-points of the search's rougher runs, and so leaves out what each gains by relaxing. An order that alternates from cell to cell is no altermagnet. For each of the 3 distinct ways to double the cell, the one that is most like this order was also run, with no atom moved from this order's own relaxed structure. The lowest of those, which alternates across the (001) planes, lies within 0.5 meV per Mn of it, which is too close to rank. The energy that is given for the best other order counts the lowest of the doubled cells too.", "The splittings leave out spin–orbit coupling, and are between each band and the same band of the other spin at its k-point. The largest splitting found in the top 1 eV of the filled states is 0.035 eV, between −1.00 and −0.97 eV from the valence top, at a point near k = (0.17, 0.33, 0.33). Bands are paired in order of energy, which understates a splitting where they cross. Here k is in the reciprocal axes of the conventional cell.", "The remaining notes are on the crystal's structure and ground state.", "The magnetic order is undecided, since the lowest states are too close to rank with confidence. The spins lie 7.7 Å or more apart and hardly couple, so they would be paramagnetic at all but the lowest temperatures.", "The gap depends on the order: in r²SCAN+U+rVV10 and on the same k-points, another state, with a net moment of 5.0 μB per formula unit, has a gap that is 0.19 eV narrower."]}, "run_times": {"this_property": ["r²SCAN+U+rVV10 single point, 4 runs (spin-polarised): from 9 s (22 atoms, 32 k-points) to 31 s (44 atoms, 16 k-points) on 16 vCPUs (AMD EPYC), summing to 85 s."]}}